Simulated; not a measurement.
{"material": "amorphous Zr₀.₆Ga₀.₄O₁.₁N₀.₄₇ on 4H-SiC", "family": "amorphous insulators on GaN and silicon carbide", "design": {"channel": "4H-SiC", "host": "Zr", "guest": "Ga", "share": 0.4, "nitrogen": 0.3}, "what": "one cell of amorphous Zr₀.₆Ga₀.₄O₁.₁N₀.₄₇", "formula": "Ga17Zr26N21O46", "method": "Quenched from the melt with the learned potential PET-MAD, which also gave the vibrations, and relaxed with its cell in r²SCAN (our DFT code). The gap with vibrations is from one snapshot, so its difference from the gap at rest is noisy. A gap is at Γ. It passes over one filled level for every 20 anions, and up to as many empty ones that are spread over fewer than ten atoms. The optical permittivity is from r²SCAN in VASP.", "check_against_measurements": {"summary": "Barriers for holes were compared with 18 photoemission values from three groups, mostly of simple oxides on GaN. A change of insulator within one group's values was 0.63 eV off, against 1.03 eV for predicting no change, but among the metal oxides alone it was hardly better than predicting no change. Barriers for electrons failed the same check (1.6 eV off, no better than no change), and oxynitrides, the interface's own dipole and the other properties are unchecked.", "properties": {"barrier for holes": {"bar": "missed, with an error in a change of 0.63 eV, where 0.5 was allowed and predicting no change gives 1.03", "least_change_taken_as_resolved": "0.65 eV"}}, "failed": {"barrier for electrons": "an error in a change of 1.63 eV, against a bar of 0.50 and 1.60 for predicting no change"}}, "known_limit": "Against 12 measured cases on GaN and SiC, ten of this method's conduction edges were within about 0.8 eV, as often high as low. MgO's was about 3 eV too low, and that of an oxide of Al and Ti 1.5 eV too high. So a change in the barrier for electrons between insulators was no better than predicting none.", "caveats": ["By our own rule, a cell is partly crystallised if its cations' strongest Bragg peak is over half a perfect crystal's. Glassy ones have 0.15 to 0.4 of it, and some lie between.", "The hybrid's gaps of these glasses can miss those of real films by about 2 eV either way. Silica's is 9.9 eV against a measured 8.9 (Afanas'ev and Stesmans, 2000), and MgO's barriers on GaN are 2.3 eV for holes and 0.1 for electrons, against a measured 1.2 and 2.8 (Supardan and colleagues, 2019)."], "quench_ps": 13.8, "partly_crystallised": false, "density_g_cm3": 5.199, "optical_permittivity_zz": 5.076, "gap_ev": {"r2scan": 2.931, "hse06": 3.781, "dielectric_dependent_pbe0": 4.091, "dielectric_dependent_pbe0_with_vibrations": 3.908}, "cations": {"Ga": {"anions_around": 4.176, "median_bond_angstrom": 1.925}, "Zr": {"anions_around": 6.0, "median_bond_angstrom": 2.147}}, "largest_force_left_ev_angstrom": 0.051, "structure_from_learned_potential": {"lattice_angstrom": [[11.369, 0.0, 0.0], [0.0, 11.369, 0.0], [0.0, 0.0, 11.369]], "sites_fractional": [["O", 0.3207, 0.8296, 0.2193], ["O", 0.5863, 0.0062, 0.6698], ["O", 0.2415, 0.7296, 0.5631], ["O", 0.9019, 0.8603, 0.2522], ["O", 0.2742, 0.6059, 0.062], ["Ga", 0.1015, 0.3757, 0.0052], ["O", 0.1234, 0.4215, 0.7017], ["N", 0.0676, 0.775, 0.1201], ["O", 0.6322, 0.668, 0.8136], ["Zr", 0.2473, 0.985, 0.822], ["N", 0.8906, 0.0607, 0.7474], ["Ga", 0.1693, 0.0825, 0.3932], ["N", 0.95, 0.7801, 0.5905], ["O", 0.6079, 0.143, 0.8439], ["Zr", 0.3036, 0.4758, 0.7194], ["O", 0.4389, 0.5833, 0.6412], ["Ga", 0.2835, 0.2194, 0.2077], ["Zr", 0.3656, 0.4344, 0.0105], ["Ga", 0.1059, 0.3976, 0.2385], ["Zr", 0.7271, 0.5321, 0.7664], ["Zr", 0.9482, 0.122, 0.9202], ["O", 0.7533, 0.8728, 0.7111], ["O", 0.0211, 0.0047, 0.0495], ["Ga", 0.4047, 0.8364, 0.9487], ["O", 0.5194, 0.9514, 0.9785], ["N", 0.2732, 0.449, 0.5177], ["O", 0.7521, 0.4745, 0.9244], ["O", 0.383, 0.6534, 0.3668], ["O", 0.6328, 0.641, 0.3224], ["O", 0.232, 0.2232, 0.4519], ["O", 0.5231, 0.2295, 0.5647], ["Ga", 0.2309, 0.7544, 0.7231], ["O", 0.8722, 0.5784, 0.1773], ["O", 0.2553, 0.9467, 0.4482], ["N", 0.0741, 0.2125, 0.6321], ["N", 0.0195, 0.0236, 0.459], ["Zr", 0.8927, 0.6196, 0.5423], ["Zr", 0.3921, 0.6558, 0.1828], ["Zr", 0.1101, 0.3514, 0.523], ["O", 0.6442, 0.246, 0.3505], ["Zr", 0.9331, 0.8671, 0.7462], ["O", 0.1353, 0.5531, 0.2757], ["O", 0.8328, 0.2374, 0.0065], ["N", 0.2069, 0.0787, 0.2296], ["O", 0.0455, 0.5338, 0.5016], ["Zr", 0.1804, 0.9245, 0.1323], ["O", 0.0238, 0.2884, 0.8897], ["Ga", 0.8899, 0.9993, 0.3576], ["Zr", 0.9021, 0.8702, 0.0545], ["O", 0.1024, 0.7503, 0.3859], ["N", 0.2214, 0.3508, 0.1239], ["N", 0.1857, 0.6212, 0.8002], ["O", 0.9854, 0.3475, 0.1425], ["Zr", 0.1638, 0.2502, 0.7754], ["Ga", 0.0401, 0.5266, 0.798], ["N", 0.8252, 0.214, 0.5004], ["Zr", 0.6276, 0.0732, 0.3137], ["Zr", 0.001, 0.6825, 0.2574], ["Ga", 0.5134, 0.1283, 0.9833], ["O", 0.3568, 0.0228, 0.6732], ["N", 0.5973, 0.1321, 0.1337], ["N", 0.0244, 0.5232, 0.9687], ["Zr", 0.5466, 0.615, 0.4944], ["Zr", 0.8468, 0.4269, 0.0575], ["O", 0.6723, 0.3869, 0.6895], ["Zr", 0.6804, 0.3257, 0.5278], ["O", 0.9634, 0.783, 0.9036], ["N", 0.1305, 0.8915, 0.7134], ["N", 0.7324, 0.3903, 0.1962], ["Zr", 0.8486, 0.2751, 0.3257], ["Ga", 0.4591, 0.8928, 0.6555], ["O", 0.8516, 0.6759, 0.3758], ["O", 0.2404, 0.3851, 0.8888], ["Ga", 0.725, 0.0239, 0.803], ["O", 0.0287, 0.3229, 0.3628], ["O", 0.3389, 0.2932, 0.7014], ["O", 0.5355, 0.4406, 0.4587], ["Zr", 0.2148, 0.6043, 0.441], ["Ga", 0.6744, 0.8996, 0.5675], ["Zr", 0.472, 0.1547, 0.7207], ["Ga", 0.9367, 0.1299, 0.5927], ["Ga", 0.7596, 0.1163, 0.0889], ["Ga", 0.5916, 0.8628, 0.0899], ["N", 0.4102, 0.282, 0.2885], ["N", 0.3941, 0.7999, 0.7816], ["N", 0.2478, 0.877, 0.9714], ["Zr", 0.4066, 0.8864, 0.3784], ["Ga", 0.7537, 0.5283, 0.291], ["O", 0.7939, 0.4406, 0.4258], ["N", 0.523, 0.8154, 0.5216], ["Zr", 0.733, 0.7964, 0.3016], ["N", 0.8214, 0.108, 0.2488], ["N", 0.798, 0.9987, 0.9643], ["O", 0.7054, 0.6141, 0.576], ["O", 0.7365, 0.8024, 0.1155], ["Ga", 0.4813, 0.6545, 0.7847], ["Zr", 0.5583, 0.3218, 0.1911], ["O", 0.1257, 0.0965, 0.8635], ["O", 0.4677, 0.4954, 0.1523], ["O", 0.5677, 0.8827, 0.2525], ["Zr", 0.3939, 0.3124, 0.4625], ["O", 0.9013, 0.5556, 0.7188], ["O", 0.42, 0.5223, 0.861], ["Zr", 0.1029, 0.8641, 0.5256], ["Zr", 0.1253, 0.6758, 0.9747], ["O", 0.4742, 0.2958, 0.024], ["O", 0.4748, 0.0416, 0.3939], ["O", 0.4869, 0.7379, 0.0526], ["O", 0.3762, 0.1171, 0.8806], ["N", 0.7387, 0.9404, 0.4199]]}, "structure_after_r2scan": {"lattice_angstrom": [[11.216, 0.068, -0.134], [0.068, 11.45, -0.034], [-0.134, -0.034, 11.411]], "sites_fractional": [["O", 0.3223, 0.8274, 0.221], ["O", 0.5913, 0.0051, 0.6727], ["O", 0.2417, 0.7275, 0.5631], ["O", 0.9029, 0.8597, 0.2506], ["O", 0.28, 0.609, 0.0652], ["Ga", 0.1, 0.3762, 0.0071], ["O", 0.1234, 0.4154, 0.7042], ["N", 0.0672, 0.7743, 0.1196], ["O", 0.6352, 0.6715, 0.8139], ["Zr", 0.2467, 0.9811, 0.8197], ["N", 0.8875, 0.0594, 0.7444], ["Ga", 0.1708, 0.0822, 0.3937], ["N", 0.9499, 0.7804, 0.5868], ["O", 0.6, 0.1445, 0.8459], ["Zr", 0.3049, 0.4735, 0.7198], ["O", 0.441, 0.5817, 0.6421], ["Ga", 0.2836, 0.2179, 0.2068], ["Zr", 0.3653, 0.4408, 0.0118], ["Ga", 0.1088, 0.3959, 0.2399], ["Zr", 0.7307, 0.5358, 0.7656], ["Zr", 0.9468, 0.1219, 0.919], ["O", 0.7551, 0.8645, 0.707], ["O", 0.0168, 0.0047, 0.0517], ["Ga", 0.4002, 0.8304, 0.9499], ["O", 0.5024, 0.9588, 0.9794], ["N", 0.2725, 0.4464, 0.5193], ["O", 0.7502, 0.4733, 0.9218], ["O", 0.3821, 0.6501, 0.369], ["O", 0.6251, 0.6461, 0.316], ["O", 0.2364, 0.22, 0.4545], ["O", 0.5294, 0.2309, 0.5673], ["Ga", 0.2297, 0.7503, 0.7224], ["O", 0.8659, 0.5792, 0.1751], ["O", 0.2555, 0.9448, 0.4479], ["N", 0.0866, 0.2053, 0.6374], ["N", 0.0213, 0.0245, 0.4581], ["Zr", 0.8925, 0.619, 0.5404], ["Zr", 0.4038, 0.6564, 0.1877], ["Zr", 0.1103, 0.3455, 0.5273], ["O", 0.6475, 0.2466, 0.3519], ["Zr", 0.9335, 0.8657, 0.7436], ["O", 0.1326, 0.5511, 0.276], ["O", 0.8306, 0.2366, 0.0071], ["N", 0.2108, 0.0765, 0.2307], ["O", 0.0449, 0.5302, 0.5027], ["Zr", 0.1808, 0.9223, 0.133], ["O", 0.028, 0.284, 0.8924], ["Ga", 0.8909, 0.9984, 0.355], ["Zr", 0.8998, 0.871, 0.0521], ["O", 0.099, 0.7466, 0.3866], ["N", 0.2235, 0.3516, 0.124], ["N", 0.1865, 0.6202, 0.8018], ["O", 0.9857, 0.3484, 0.142], ["Zr", 0.1747, 0.2443, 0.7859], ["Ga", 0.0438, 0.5236, 0.7982], ["N", 0.8366, 0.2233, 0.5013], ["Zr", 0.6249, 0.076, 0.314], ["Zr", 0.9991, 0.6814, 0.2548], ["Ga", 0.5045, 0.1336, 0.9815], ["O", 0.3592, 0.0174, 0.6746], ["N", 0.5934, 0.1312, 0.1328], ["N", 0.025, 0.5229, 0.9674], ["Zr", 0.5417, 0.6143, 0.4935], ["Zr", 0.8425, 0.4258, 0.0584], ["O", 0.6796, 0.3905, 0.6878], ["Zr", 0.6852, 0.3302, 0.5277], ["O", 0.9632, 0.7837, 0.9027], ["N", 0.13, 0.8892, 0.7105], ["N", 0.7316, 0.3894, 0.198], ["Zr", 0.8509, 0.2761, 0.3254], ["Ga", 0.4619, 0.8883, 0.659], ["O", 0.8492, 0.6763, 0.3729], ["O", 0.243, 0.3867, 0.8895], ["Ga", 0.7221, 0.0233, 0.7991], ["O", 0.0337, 0.321, 0.362], ["O", 0.3431, 0.296, 0.699], ["O", 0.5364, 0.4408, 0.4569], ["Zr", 0.2128, 0.6012, 0.442], ["Ga", 0.6763, 0.8981, 0.5641], ["Zr", 0.4703, 0.1541, 0.7171], ["Ga", 0.9436, 0.1299, 0.5953], ["Ga", 0.7575, 0.117, 0.088], ["Ga", 0.5853, 0.876, 0.0902], ["N", 0.4111, 0.2798, 0.291], ["N", 0.3932, 0.7979, 0.7829], ["N", 0.2424, 0.8746, 0.9704], ["Zr", 0.4076, 0.89, 0.3789], ["Ga", 0.7496, 0.5306, 0.2895], ["O", 0.7945, 0.4444, 0.4241], ["N", 0.523, 0.8158, 0.5227], ["Zr", 0.7313, 0.7985, 0.2984], ["N", 0.8214, 0.1087, 0.2487], ["N", 0.7941, 0.0004, 0.9594], ["O", 0.7045, 0.6147, 0.5736], ["O", 0.7327, 0.8137, 0.1143], ["Ga", 0.4821, 0.653, 0.7864], ["Zr", 0.556, 0.3216, 0.1932], ["O", 0.1214, 0.0898, 0.8624], ["O", 0.4724, 0.4934, 0.1555], ["O", 0.5642, 0.8895, 0.2523], ["Zr", 0.3956, 0.3114, 0.4648], ["O", 0.9038, 0.5593, 0.7171], ["O", 0.4235, 0.5219, 0.8618], ["Zr", 0.1018, 0.8627, 0.5239], ["Zr", 0.1228, 0.676, 0.9749], ["O", 0.4704, 0.2969, 0.0257], ["O", 0.4765, 0.0438, 0.3995], ["O", 0.4905, 0.7421, 0.0555], ["O", 0.3591, 0.1318, 0.8705], ["N", 0.7386, 0.9417, 0.4177]]}, "run_times": ["r²SCAN and HSE06 on the channel's crystal in our DFT code (8 atoms): 8 s on 16 vCPUs (Intel Xeon).", "melt, quench and vibrations of the glass with PET-MAD, 6 runs (110 atoms): 1,210 to 2,549 s each on 4 vCPUs (AMD EPYC, Intel Xeon).", "r²SCAN relaxation of the glass in our DFT code, 6 runs (110 atoms): 257 to 848 s each on 16 vCPUs (Intel Xeon).", "levels of the glass in our DFT code, once with HSE06 and twice with dielectric-dependent PBE0, 6 runs (110 atoms): 378 to 1,066 s each on 16 vCPUs (Intel Xeon).", "melt and quench of the insulator on the channel with PET-MAD, 10 runs (281 atoms): 705 to 1,694 s each on 16 vCPUs (AMD EPYC, Intel Xeon).", "r²SCAN relaxation of the stack in our DFT code, 10 runs (377 atoms): 244 to 441 s each on 16 vCPUs (Intel Xeon)."]}